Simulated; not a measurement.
{"conductor": "RhAl (CsCl type)", "space_group": "Pm-3m (221)", "shape": "a free-standing (110) film", "atoms_in_the_bare_cut's_repeat": "Al3Rh3", "nominal_thickness_nm_at_r²SCAN's_lattice": 0.63, "series": ["The (110) films of RhAl (CsCl type)", "Conductors' bare films of about 0.7 nm in thickness"], "about": "The ballistic conductance counts the channels that are open along the current, with the atoms at rest. It's the most that this perfect periodic structure could pass, with ideal contacts, and isn't a resistivity: a real line conducts far less once it's longer than a mean free path, and roughness can scatter its surface's states most.", "method": "Plane-wave PAW DFT in VASP, in r²SCAN, PBEsol, RPBE and PBEsol+SOC, at 450 eV, with the datasets Al and Rh_pv, about 15 Å of vacuum and no dipole correction. The structure is r²SCAN's, and in PBEsol and RPBE it's scaled evenly to that method's own bulk volume, without being relaxed again. PBEsol+SOC adds spin–orbit coupling to PBEsol's converged potential, without further self-consistency. The self-consistent run, which gives the work function, has a Gaussian smearing of 0.06 eV, and k-points that span 60 Å or more. In its fixed potential we took the bands and their slopes at 548 k-points in r²SCAN, on a mesh that is 2 times as fine near the Fermi level. Our own script then continued each level linearly across its cell of that mesh, found the chemical potential at 300 K, and averaged the number of open channels over the electrons' energies. The bulk's values are calculated likewise, along the same direction. The nominal thickness is that of a layer that holds the conductor's atoms at the bulk's mean volume for an atom. The excess energy is at 0 K, over as much of the bulk crystal as its atoms make. 1 fΩ m² is 10⁻¹⁵ Ω m², and one quantum is 77.5 µS.", "structure_found_by": "It's a flat cut through the crystal. It keeps r²SCAN's bulk lattice along its plane, in the shortest repeat. PBEsol relaxed all its atoms, both as cut and from a shaken start with no symmetry. The shaken one ended no lower, to within 4 meV, so r²SCAN then relaxed the other. Longer repeats and other packings weren't searched, so it needn't be the lowest form, and a real film might reconstruct or break up. r²SCAN's relaxation has 0.1 eV of smearing, and k-points that span 40 Å or more. With those it also tried a start with parallel moments and one with mixed signs. No moment of 0.1 μB stayed that lowers the cell by 3 meV, so the final runs start with no spin.", "tests": "Our sums gave free electrons' exact conductance within 1% in one, two and three dimensions, but they can miscount at a node or a small gap, usually upwards, unless the mesh there is very fine. Several metals' bulk conductances are within about 1% of those that a second code, our DFT code, gave by another method, and CoSi's and CuAl2's within 3%. A finer mesh moved most tested bulks' by at most about 1%. In seven films, of Cu, Ru, Mo, NiAl, MoP, CoSi and NbAs, a cutoff of 600 eV, 5 Å more vacuum, denser k-points or a finer mesh for the bands moved r²SCAN's conductance by at most 1.1%, its excess energy by 0.4% and its work function by 0.03 eV (0.7%). ", "lab_check": "The conductance hasn't been checked against measurements. The work functions missed our check, on 24 clean faces of ten elements, in films of 1.5 nm or more, against Derry, Kern and Worth's recommended values (as arXiv:1902.07811 quotes them). On average r²SCAN's were 0.28 eV (5.9%) off, PBEsol's 0.20 eV (4.2%) and RPBE's 0.41 eV (8.7%), mostly too low, where our mark was 5%. Their changes between faces were 38 to 43% off, against a mark of 35%, though about 89% had the right sign.", "results": {"r²SCAN": {"ballistic_conductance_along": {"[001]": {"in_quanta_of_2e2_over_h_per_nm_of_width": 6.77, "per_area_of_the_cross_section_per_fOhm_m2": 0.83, "the_bulk's_per_fOhm_m2": 0.469, "over_the_bulk's": 1.77, "quanta_with_the_chemical_potential_shifted_by_eV": {"-0.2": 6.06, "-0.1": 6.59, "+0.1": 6.87, "+0.2": 7.02}, "conductivity_over_the_bulk's_if_all_states_had_one_lifetime": 1.35}, "[1-10]": {"in_quanta_of_2e2_over_h_per_nm_of_width": 5.29, "per_area_of_the_cross_section_per_fOhm_m2": 0.649, "the_bulk's_per_fOhm_m2": 0.412, "over_the_bulk's": 1.58, "quanta_with_the_chemical_potential_shifted_by_eV": {"-0.2": 4.55, "-0.1": 5.04, "+0.1": 5.82, "+0.2": 6.74}, "conductivity_over_the_bulk's_if_all_states_had_one_lifetime": 1.18}}, "density_of_states_at_the_chemical_potential_per_eV_and_atom_of_the_conductor": 0.482, "the_bulk's_density_of_states": 0.217, "work_function_eV": 4.81, "excess_energy_eV_per_atom": 0.537, "excess_energy_per_nominal_surface_J_m2": 2.06}, "PBEsol": {"lengths_scaled_by": 0.9982, "ballistic_conductance_along": {"[001]": {"in_quanta_of_2e2_over_h_per_nm_of_width": 6.87, "per_area_of_the_cross_section_per_fOhm_m2": 0.844, "the_bulk's_per_fOhm_m2": 0.482, "over_the_bulk's": 1.75, "quanta_with_the_chemical_potential_shifted_by_eV": {"-0.2": 6.08, "-0.1": 6.73, "+0.1": 7.08, "+0.2": 7.29}, "conductivity_over_the_bulk's_if_all_states_had_one_lifetime": 1.34}, "[1-10]": {"in_quanta_of_2e2_over_h_per_nm_of_width": 5.47, "per_area_of_the_cross_section_per_fOhm_m2": 0.672, "the_bulk's_per_fOhm_m2": 0.423, "over_the_bulk's": 1.59, "quanta_with_the_chemical_potential_shifted_by_eV": {"-0.2": 4.63, "-0.1": 5.21, "+0.1": 6.03, "+0.2": 7.07}, "conductivity_over_the_bulk's_if_all_states_had_one_lifetime": 1.16}}, "density_of_states_at_the_chemical_potential_per_eV_and_atom_of_the_conductor": 0.49, "the_bulk's_density_of_states": 0.233, "work_function_eV": 4.86, "excess_energy_eV_per_atom": 0.551, "excess_energy_per_nominal_surface_J_m2": 2.12}, "RPBE": {"lengths_scaled_by": 1.0138, "ballistic_conductance_along": {"[001]": {"in_quanta_of_2e2_over_h_per_nm_of_width": 6.57, "per_area_of_the_cross_section_per_fOhm_m2": 0.795, "the_bulk's_per_fOhm_m2": 0.479, "over_the_bulk's": 1.66, "quanta_with_the_chemical_potential_shifted_by_eV": {"-0.2": 5.83, "-0.1": 6.14, "+0.1": 6.95, "+0.2": 7.0}, "conductivity_over_the_bulk's_if_all_states_had_one_lifetime": 1.27}, "[1-10]": {"in_quanta_of_2e2_over_h_per_nm_of_width": 5.47, "per_area_of_the_cross_section_per_fOhm_m2": 0.662, "the_bulk's_per_fOhm_m2": 0.42, "over_the_bulk's": 1.58, "quanta_with_the_chemical_potential_shifted_by_eV": {"-0.2": 4.37, "-0.1": 4.96, "+0.1": 6.14, "+0.2": 7.29}, "conductivity_over_the_bulk's_if_all_states_had_one_lifetime": 1.15}}, "density_of_states_at_the_chemical_potential_per_eV_and_atom_of_the_conductor": 0.513, "the_bulk's_density_of_states": 0.254, "work_function_eV": 4.62, "excess_energy_eV_per_atom": 0.451, "excess_energy_per_nominal_surface_J_m2": 1.68}, "PBEsol+SOC": {"lengths_scaled_by": 0.9982, "ballistic_conductance_along": {"[001]": {"in_quanta_of_2e2_over_h_per_nm_of_width": 6.72, "per_area_of_the_cross_section_per_fOhm_m2": 0.826, "the_bulk's_per_fOhm_m2": 0.478, "over_the_bulk's": 1.73, "quanta_with_the_chemical_potential_shifted_by_eV": {"-0.2": 6.03, "-0.1": 6.7, "+0.1": 6.96, "+0.2": 7.2}, "conductivity_over_the_bulk's_if_all_states_had_one_lifetime": 1.3}, "[1-10]": {"in_quanta_of_2e2_over_h_per_nm_of_width": 5.03, "per_area_of_the_cross_section_per_fOhm_m2": 0.618, "the_bulk's_per_fOhm_m2": 0.422, "over_the_bulk's": 1.47, "quanta_with_the_chemical_potential_shifted_by_eV": {"-0.2": 4.32, "-0.1": 4.74, "+0.1": 5.63, "+0.2": 6.62}, "conductivity_over_the_bulk's_if_all_states_had_one_lifetime": 1.06}}, "density_of_states_at_the_chemical_potential_per_eV_and_atom_of_the_conductor": 0.489, "the_bulk's_density_of_states": 0.234}}, "agreement_on_the_conductance_per_area": {"[001]": {"range_across_methods_as_percent_of_their_mean": 6, "it_is": "above the bulk's in every method"}, "[1-10]": {"range_across_methods_as_percent_of_their_mean": 8, "it_is": "above the bulk's in every method"}}, "inside_the_film": {"about": "In r²SCAN. The shares of the conductance along [001] weigh each state by its projections on the atoms' spheres, which favour d orbitals.", "layers": 3, "spacings_of_the_top_layers_in_the_bulk_and_here_A": [[2.105, 2.079], [2.105, 2.079]], "percent_of_the_conductance_by_layer_from_the_top": [["AlRh", 37.4], ["AlRh", 25.2], ["AlRh", 37.4]]}, "structure_in_r²SCAN": {"repeat_A": [[2.9774, 0.0, 0.0], [0.0, 4.2107, 0.0]], "currents'_directions": {"[001]": [1.0, 0.0, 0.0], "[1-10]": [0.0, 1.0, 0.0]}, "atoms_A": [["Al", 1.489, 2.105, 7.464], ["Rh", 0.0, 0.0, 7.578], ["Al", 1.489, 0.0, 9.6], ["Rh", 0.0, 2.105, 9.6], ["Al", 1.489, 2.105, 11.736], ["Rh", 0.0, 0.0, 11.622]]}, "run_times": ["r²SCAN relaxation of a bulk crystal, in VASP, 2 runs (2 atoms): 19 to 41 s each on 16 vCPUs (AMD EPYC, Intel Xeon).", "r²SCAN bands of a bulk crystal, in VASP (2 atoms): 330 s on 16 vCPUs (AMD EPYC).", "PBEsol relaxation of a bulk crystal, in VASP, 2 runs (2 atoms): 8 to 13 s each on 16 vCPUs (AMD EPYC).", "PBEsol bands of a bulk crystal, in VASP (2 atoms): 99 s on 16 vCPUs (AMD EPYC).", "RPBE relaxation of a bulk crystal, in VASP, 2 runs (2 atoms): 7 to 17 s each on 16 vCPUs (Intel Xeon).", "RPBE bands of a bulk crystal, in VASP (2 atoms): 109 s on 16 vCPUs (AMD EPYC).", "PBEsol bands with spin–orbit coupling of a bulk crystal, in VASP (2 atoms): 433 s on 16 vCPUs (AMD EPYC).", "PBEsol relaxation of a film, in VASP, 2 runs (6 atoms): 54 to 110 s each on 16 vCPUs (AMD EPYC).", "r²SCAN relaxation of a film, in VASP (6 atoms): 151 s on 16 vCPUs (AMD EPYC).", "r²SCAN single point of a film, in VASP, 2 runs (6 atoms): 162 to 319 s each on 16 vCPUs (AMD EPYC).", "r²SCAN bands of a film, in VASP (6 atoms): 1,003 s on 16 vCPUs (Intel Xeon).", "r²SCAN single point of a bulk crystal, in VASP (2 atoms): 133 s on 16 vCPUs (Intel Xeon).", "PBEsol bands of a film, in VASP (6 atoms): 495 s on 16 vCPUs (Intel Xeon).", "PBEsol single point of a bulk crystal, in VASP (2 atoms): 116 s on 16 vCPUs (Intel Xeon).", "RPBE bands of a film, in VASP (6 atoms): 509 s on 16 vCPUs (Intel Xeon).", "RPBE single point of a bulk crystal, in VASP (2 atoms): 53 s on 16 vCPUs (Intel Xeon).", "PBEsol bands with spin–orbit coupling of a film, in VASP (6 atoms): 2,266 s on 16 vCPUs (AMD EPYC)."]}